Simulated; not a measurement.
{"formula": "NaTbF4", "space_group": "I4_1/amd", "property": "refractive index and optical absorption", "method": {"name": "r²SCAN by independent particles, moved to HSE06's gap, without excitons, local fields, phonons or spin–orbit coupling", "program": "our DFT code", "known_error": "We have no test with 4f electrons held in the core, and in our tests on 54 other crystals with direct gaps over 1.2 eV, it missed the refractive index measured below the gap by 3% on average."}, "notes": ["The 4f electrons of Tb are held in the core, so every transition from or to them is missing, and the real crystal can absorb light below these onsets.", "The onsets rest on HSE06's gap, which is too narrow in such halides, and leave out excitons, which lower a real edge and so take back part of that error. In our tests on five, that gap lay from 1.5 eV under the measured edge of absorption to 0.3 above it.", "The remaining notes are on the crystal's structure and ground state.", "Tb is calculated as trivalent, with its 4f electrons held in the core, so their moment and levels are left out. Its PAW file is pslibrary's, regenerated with an added f projector that was set by agreement with VASP.", "Tb's filled 4f level can really lie above the anions' bands, and narrow the gap greatly.", "The gap in r²SCAN is usually too narrow, unless a real 4f level lies inside it."], "structure": {"origin_choice": 2, "cell": {"a": 5.419, "c": 10.739}, "sites": [["Na", "4a", 0, 0.75, 0.125], ["Tb", "4b", 0, 0.25, 0.375], ["F", "16f", 0.2667, 0, 0]], "relaxed_in": "r²SCAN", "starting_structure": "a calculated one from the Open Quantum Materials Database"}, "values": {"refractive_index_at_long_wavelengths": 1.47, "electronic_permittivity": 2.15, "refractive_index_at_589_nm": 1.47, "refractive_index_at_589_nm_by_polarisation": {"across c": 1.47, "along c": 1.48}, "birefringence_at_long_wavelengths": 0.007, "birefringence_at_589_nm": 0.007, "abbe_number": 100, "onset_of_direct_absorption_at_1_per_μm_eV": 9.63, "onset_above_band_gap_eV": 0.41, "onset_of_direct_absorption_at_10_per_μm_eV": 10.05, "direct_absorption_at_589_nm_per_μm": 0, "efficiency_of_an_ideal_solar_cell_0.5_μm_thick_by_direct_absorption_percent": 0.0}, "measured": ["Measured on NaTbF4 (hexagonal, P-6): refractive index 1.506 (along c).", "Measured on NaTbF4 (hexagonal, P-6): refractive index 1.486 (in the basal plane)."], "ground_state": {"method": "r²SCAN", "program": "our DFT code", "energy_above_hull_meV_per_atom": 27, "magnetic_order_without_4f_moments": "none"}, "notes_on_the_results": {"notes": ["Every transition is moved up by 1.43 eV, which makes the least direct gap 9.22 eV, as in HSE06. That is also its band gap.", "The transition across r²SCAN's least direct gap, at Γ, is forbidden or nearly so: its Kane energy 2|p|²/m is under 0.01 eV. The first transition at that point whose mean Kane energy is 1 eV or more lies 0.37 eV higher.", "Direct absorption that is under 1 per μm, but can still matter in a thick piece, begins at the least direct gap of 9.22 eV.", "The polarisations' onsets lie close together: their spread, from where one reaches 1 per μm to where all do, is 0.07 eV.", "Up to 16 eV, the mean ε₂, smoothed by 0.1 eV, has peaks of 3.1 at 12.0 eV and 3.2 at 13.0 eV.", "The remaining notes are on the crystal's structure and ground state.", "The crystal lies 27 meV per atom above another structure of this formula, one built by analogy with a form of NaYF₄, in space group P1."]}, "run_times": {"this_property": ["Our DFT code, HSE06 single point with band energies (12 atoms, 32 k-points, bands at 1 k-point): 13 s on 16 vCPUs (Intel Xeon).", "Our DFT code, r²SCAN single point with independent-particle optics (12 atoms, 5×5×5 k-mesh, 101 bands, k·p interpolation between the k-points): 24 s on 4 vCPUs (AMD EPYC).", "Our DFT code, r²SCAN single point with independent-particle optics (12 atoms, 5×5×5 k-mesh, 1 k-point for the optics, 39 empty bands): 6 s on 4 vCPUs (AMD EPYC).", "Together these used 5.5 vCPU-minutes."]}}